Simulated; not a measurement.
{"material": "amorphous Hf₆₄Sc₂₈Zr₈ oxynitride with 22% N", "nominal_atomic_percent": {"Hf": 23.92, "N": 13.78, "O": 48.85, "Sc": 10.46, "Zr": 2.99}, "how_its_cells_were_made": "The learned potential PET-MAD-S 1.6 cooled 6 melts of about 99 atoms (starting temperature 4100 to 4400 K) at 91 to 280 K/ps, with its pressure corrected to DFT's, to 45% of their starting temperature, and then to 300 K in a few ps. VASP, in r²SCAN+rVV10 without spin, then relaxed each glass's atoms and volume at 0 K. Springs kept the hot anions from pairing. So fast a quench leaves more disorder than a real glass has, and the composition may really crystallise or unmix.", "cells": 6, "density": {"method": "The volume that VASP's r²SCAN+rVV10 gave after the learned potential's quench.", "known_error": "It was 4% from the measured density (root mean square) in 45 oxide glasses and dense films.", "g_per_cm3": 7.96}, "thermal_conductivity": {"method": "Calculated by the harmonic theory of Allen and Feldman, in r²SCAN+rVV10 without spin, by our plane-wave PAW DFT code. That relaxed each cell's atoms again at its volume, to 0.003 eV/Å, and found its force constants by perturbation theory, at 500 eV and Γ. They were interpolated to 4×4×4 wavevectors, with the long-ranged forces of the Born charges. A mode's diffusivity sums its couplings to the others by the heat flux, and we gave that sum's delta function a Gaussian's standard deviation of 1.1 to 1.2 meV, which is four spacings of the lower half of the modes. The modes have Bose–Einstein statistics, and the structure is frozen at every temperature. Anharmonicity, the long free paths of sound waves, any electrons' heat and a film's interfaces are left out.", "known_error": "It usually reads low, and it failed its check on films. For about 55 bulk oxide glasses at room temperature, it gave a median 0.8 of the measured value, and 0.65 to 1.1 for eight in ten. About a quarter of those were measured as diffusivities, which we multiplied by our own heat capacities. For 19 oxide and nitride films the median was 0.8 too, but that range was 0.5 to 1.6, and it predicted the changes between one laboratory's films no better than assuming none. In–Zn and In–Ga–Zn oxides read 0.45 to 0.75, and no oxide of Hf or Zr could be checked. Other temperatures are nearly unchecked, and the cold values can be much lower still, as Si₃N₄'s was at 100 K.", "numerical_tests": "In tests on three to fourteen oxide cells each, other k-points, a higher cutoff or HSE06 moved the value at 300 K by under 2%. Twice the atoms moved Al₂O₃'s by 2%, and SiO₂'s by −1 ± 8%. VASP's force constants, with our own sum, agreed within 3% in two cells.", "at_300_k_w_per_m_k": 0.845, "its_standard_error_over_the_cells": 0.005, "by_cell_at_300_k_w_per_m_k": {"1": 0.861, "2": 0.834, "3": 0.844, "4": 0.848, "5": 0.83, "6": 0.85}, "thermal_diffusivity_at_300_k_mm2_per_s": 0.336, "by_temperature_w_per_m_k": {"100 K": 0.407, "150 K": 0.57, "200 K": 0.693, "250 K": 0.782, "300 K": 0.845, "400 K": 0.923, "500 K": 0.966, "600 K": 0.992}}, "minimum_thermal_conductivity": {"method": "Cahill and Pohl's formula, for comparison, with the speeds of sound from Voigt's averages of VASP's r²SCAN+rVV10 elastic constants. For those a learned potential proposed how the ions follow a strain.", "known_error": "For about 75 oxides and nitrides, the value at 300 K was a median 1.0 times the measured one, and 0.7 to 1.6 for eight in ten. Such cells' Young's moduli average about a fifth under the measured ones, so the speeds are probably a tenth low.", "longitudinal_and_transverse_speeds_km_per_s": [5.22, 2.67], "at_300_k_w_per_m_k": 0.97, "at_high_temperature_w_per_m_k": 1.1}, "thermodynamics": {"method": "Our harmonic sums over the same r²SCAN+rVV10 modes of our DFT code, at constant volume.", "known_error": "They weren't checked against measurements. They leave out anharmonicity, expansion, the glass transition and the configurational entropy.", "heat_capacity_j_per_g_k": {"100 K": 0.13, "150 K": 0.196, "200 K": 0.249, "250 K": 0.288, "300 K": 0.316, "400 K": 0.352, "500 K": 0.373, "600 K": 0.385}, "vibrational_entropy_at_300_k_j_per_k_and_mole_of_atoms": 19.9, "zero_point_energy_mev_per_atom": 67.6}, "vibrations": {"method": "Our sums over the same harmonic r²SCAN+rVV10 modes and Allen–Feldman diffusivities of our DFT code, with the cells pooled. A participation ratio is 1 where all atoms share a mode's energy equally.", "known_error": "They weren't checked against measurements. In four cells of various glasses, VASP's wavenumbers agreed within about 5 cm⁻¹ (root mean square). So small a cell describes the lowest band poorly, and overstates a localised mode's participation ratio.", "columns": ["per cent of the modes", "their mean diffusivity in mm²/s", "per cent of the conductivity at 300 K", "their mean participation ratio at Γ", "per cent of the infrared intensity at Γ, by the Born charges of every cell"], "by_wavenumber_per_cm": {"0 to 50": [1.5, 0.902, 5.4, 0.18, 0.2], "50 to 100": [7.7, 0.485, 14.5, 0.23, 0.9], "100 to 150": [10.0, 0.378, 14.4, 0.25, 1.5], "150 to 200": [8.6, 0.338, 10.8, 0.32, 2.6], "200 to 250": [7.6, 0.291, 7.9, 0.35, 6.6], "250 to 300": [7.5, 0.282, 7.2, 0.35, 11.0], "300 to 350": [7.7, 0.302, 7.4, 0.36, 13.4], "350 to 400": [7.5, 0.311, 7.1, 0.36, 14.6], "400 to 450": [7.5, 0.311, 6.6, 0.35, 14.2], "450 to 500": [7.0, 0.299, 5.4, 0.31, 10.0], "500 to 550": [6.6, 0.27, 4.2, 0.31, 8.8], "550 to 600": [5.6, 0.27, 3.3, 0.28, 6.3], "600 to 650": [4.0, 0.265, 2.1, 0.27, 3.7], "650 to 700": [3.4, 0.28, 1.7, 0.26, 2.0], "700 to 750": [3.3, 0.239, 1.2, 0.2, 1.6], "750 to 800": [2.6, 0.161, 0.6, 0.13, 1.2], "800 to 850": [1.3, 0.083, 0.1, 0.07, 0.7], "850 to 900": [0.4, 0.05, 0.0, 0.04, 0.5], "900 to 950": [0.1, 0.035, 0.0, 0.02, 0.1]}}, "dielectric_response": {"method": "Perturbation theory in r²SCAN+rVV10 by our DFT code, on a shifted 2×2×2 mesh, with the ions' part from the harmonic modes at Γ. One soft mode can dominate that part in a cell, so these are medians over every cell.", "known_error": "These weren't themselves checked against measurements. In 356 oxide cells both constants were a median 2% above those of a method in VASP, whose static constant erred by about 25% against measured oxides. That one was 1.6 to 1.8 times too high for five of nine films with much La or Zr, and only 0.4 to 0.6 of the four highest measured constants, those of Nb₂O₅, SrTa₂O₆, LaLuO₃ and a bismuth borate.", "electronic_dielectric_constant": 5.16, "static_dielectric_constant": 24.2, "mean_born_charges_e": {"Hf": 4.92, "N": -3.21, "O": -2.63, "Sc": 3.77, "Zr": 5.07}}, "notes_on_the_results": {"remarks": ["1 of the 6 melts showed Bragg peaks at first, and ended amorphous only when cooled again, faster."]}, "run_times": ["r²SCAN+rVV10 relaxation, perturbation theory with a field and Allen–Feldman sums in our DFT code, 6 runs (99 atoms): 754 to 863 s each on 16 vCPUs (AMD EPYC)."]}